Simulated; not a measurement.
{"subject": "a clean grain boundary", "material": "Cu (fcc)", "boundary": "Σ3 (331)/(5 5 11)[1-10] asymmetric tilt boundary", "method": "Plane-wave PAW DFT in our DFT code, at 0 K, without vibrations or spin–orbit coupling. The cell is a periodic bicrystal of 103 atoms, with two equivalent boundaries about 14 Å apart. r²SCAN relaxed its atoms (to 0.01 eV/Å, from a shaken start in place of the program's test for saddles) and its third vector, with the other two held at r²SCAN's bulk lattice. The boundary's energy is the bicrystal's excess over the perfect crystal, on the same k-points in the plane. The work of separation is the energy to part one boundary into two faces in the same repeat, so it has no plastic work and no larger reconstruction. The faces are as the cut leaves them, and may keep part of the boundary. r²SCAN relaxed the faces on a coarser mesh, and their energy is on the bicrystal's. The values in PBEsol and RPBE are single points on r²SCAN's structures, scaled evenly to each method's own bulk volume. The bicrystal's mesh has 88 k-points, a Gaussian smearing of 0.15 eV is extrapolated to none, and the smooth cutoff's middle is 450 eV in r²SCAN, 450 eV in PBEsol and 450 eV in RPBE. The search for lower electronic states was on for these energies.", "search": "Potentials only proposed the structures. 1,029 trials, many with annealing, varied the grains' slide and the boundary's number of atoms, in repeats of up to 2 coincidence cells. Most ran on the learned potential NEP89, and the learned potential PET-MAD ranked the best. The first two searches, which were independent, ended on the same energy. r²SCAN relaxed 4 candidates, and this is the lowest that ended soundly, or the simplest within 0.003 J/m² plus 0.7% of it. The cut is the weakest that the potential found among 84 flat and wavy ones, with the two weakest compared in r²SCAN.", "lab_check": "This sort missed its lab check, of clean boundaries in metals. The median of three of our higher-energy boundaries stood for a polycrystal. The energies were measured hot, and ours are at 0 K. Works of separation are unchecked.", "our_tests": "These are of samples from all our crystals. Of 62 boundaries searched again, about three times as long and from other seeds, 4 fell by 3 to 5% in energy and no other by over 1%. In 30, grains 1.7 times as thick changed the energy by 1.3% on average (at most 6.5%), and the excess volume by 0.03 Å (10% of its mean). Relaxing 13 again, with no symmetry and the program's own tolerances and test for saddles, left 12 within 0.5%, while one grain of the other transformed. On six, VASP's r²SCAN was within 3% of our DFT code's in the work of separation, and in the energy within 4%, or 0.003 J/m² for a twin of 0.02.", "geometry": {"disorientation_deg": 60.0, "lower_grain's_directions": {"x": "[1-10]", "y": "[11-6]"}, "r²SCAN_lattice_constants_A": [3.576, 3.576, 3.576], "in_series": ["the misorientation of the (111) twin, on other planes through [1-10], at 22.0° (the plane's inclination to (111))"]}, "boundary_energy_J_m2": {"r²SCAN": 0.337, "PBEsol": 0.348, "RPBE": 0.272}, "work_of_separation_J_m2": {"r²SCAN": 3.3, "PBEsol": 3.47, "RPBE": 2.35}, "agreement": "The methods agree on the sign of the boundary's energy, and span 23% of r²SCAN's value. The methods agree on the sign of the work of separation, and span 34% of r²SCAN's value.", "r²SCAN_form": {"about": "A bond joins atoms within 3.05 Å. An atom is disturbed if its nearest shells, of twelve or more atoms, lie, as a root mean square, over a tenth of the shortest bond from their places in either grain. A hole's radius is the distance from its middle to the nearest nucleus. Counts are for one boundary.", "excess_volume_A3_per_A2": 0.1, "repeat_in_coincidence_cells": 1, "repeat's_area_A2": 41.8, "the_boundary's_plane_is": "no mirror or glide plane", "disturbed_atoms_per_nm2": 28.7, "net_bonds_missing_per_nm2": 2.4, "bonds_cut_in_separation_per_nm2": 62.2, "shortest_distances_A": {"bicrystal": {"Cu–Cu": 2.43}, "bulk": {"Cu–Cu": 2.53}}, "roomiest_hole's_radius_A": {"bicrystal": 1.9, "bulk": 1.79}}, "r²SCAN_sites": {"about": "The 12 most disturbed of the boundary's unlike sites, and then the bulk's.", "columns": ["element", "height_over_the_boundary_A", "in_each_repeat", "bonds", "shortest_bond_A", "mean_bond_A", "voronoi_volume_A3", "bader_charge_e"], "rows": [["Cu", 1.37, 1, 12, 2.46, 2.52, 11.3, -0.01], ["Cu", 0.53, 1, 12, 2.47, 2.52, 11.3, -0.01], ["Cu", 0.71, 1, 11, 2.43, 2.53, 11.9, 0.0], ["Cu", -0.31, 1, 12, 2.46, 2.52, 11.3, -0.01], ["Cu", -0.18, 1, 11, 2.43, 2.52, 11.8, 0.0], ["Cu", 2.24, 1, 11, 2.44, 2.49, 11.4, -0.01], ["Cu", -1.14, 1, 12, 2.45, 2.53, 11.2, -0.01], ["Cu", -0.81, 1, 12, 2.43, 2.61, 12.4, 0.02], ["Cu", -1.53, 1, 13, 2.53, 2.63, 12.5, 0.02], ["Cu", -1.95, 1, 11, 2.45, 2.49, 11.2, -0.02], ["Cu", 0.04, 1, 13, 2.47, 2.62, 12.1, 0.02], ["Cu", -2.69, 1, 12, 2.45, 2.54, 11.3, -0.02], ["Cu", "bulk", null, 12, 2.53, 2.53, 11.4, 0.0]]}, "r²SCAN_other_forms": [{"repeat_in_coincidence_cells": 1, "boundary_energy_J_m2": 0.346, "excess_volume_A3_per_A2": 0.12}, {"repeat_in_coincidence_cells": 1, "boundary_energy_J_m2": 0.375, "excess_volume_A3_per_A2": 0.08}], "r²SCAN_structure": {"about": "The relaxed bicrystal, in Cartesian Å. One boundary lies at z = 14.18, and the other at about 0.", "cell": [[2.528, 0.0, 0.0], [-1.264, 16.531, 0.0], [0.0, -1.602, 28.364]], "atoms": ["Cu 1.90 4.95 0.02", "Cu 0.63 10.50 0.15", "Cu 1.90 0.79 0.65", "Cu 0.63 6.95 0.90", "Cu -0.63 12.44 0.98", "Cu 0.63 3.15 1.37", "Cu -0.63 8.95 1.75", "Cu 0.63 14.38 1.78", "Cu 1.90 5.31 2.42", "Cu -0.63 16.34 2.53", "Cu 0.63 10.95 2.60", "Cu 1.90 1.86 3.16", "Cu 0.63 7.40 3.31", "Cu -0.63 12.94 3.44", "Cu 0.63 3.87 4.00", "Cu -0.63 9.44 4.19", "Cu 0.63 14.95 4.23", "Cu 1.90 5.91 4.89", "Cu 0.63 0.46 4.93", "Cu 0.63 11.47 5.05", "Cu 1.90 2.47 5.69", "Cu 0.63 7.97 5.77", "Cu -0.63 13.49 5.88", "Cu 0.63 4.49 6.51", "Cu 0.63 15.52 6.64", "Cu -0.63 10.01 6.65", "Cu 1.90 6.52 7.37", "Cu 0.63 1.01 7.38", "Cu 0.63 12.04 7.51", "Cu 1.90 3.04 8.14", "Cu 0.63 8.57 8.25", "Cu -0.63 14.06 8.33", "Cu 0.63 5.07 8.97", "Cu 1.90 -0.46 9.09", "Cu -0.63 10.62 9.13", "Cu 0.63 1.58 9.79", "Cu 1.90 7.09 9.83", "Cu 0.63 12.67 10.02", "Cu 1.90 3.59 10.58", "Cu 0.63 9.14 10.71", "Cu -0.63 14.67 10.86", "Cu 0.63 5.58 11.42", "Cu 1.90 0.19 11.49", "Cu -0.63 11.22 11.60", "Cu 0.63 2.15 12.24", "Cu -0.63 7.58 12.27", "Cu 0.63 13.38 12.65", "Cu 1.90 4.09 13.04", "Cu 0.63 9.58 13.12", "Cu -0.63 15.74 13.37", "Cu 0.63 6.03 13.87", "Cu -0.63 11.58 14.00", "Cu 1.90 1.42 14.22", "Cu -0.63 7.99 14.71", "Cu -0.63 13.84 14.89", "Cu 0.63 3.55 15.10", "Cu 0.63 9.96 15.56", "Cu 1.90 -0.62 15.63", "Cu 1.90 5.63 15.97", "Cu -0.63 11.89 16.43", "Cu 0.63 1.44 16.45", "Cu 0.63 7.68 16.83", "Cu 0.63 13.90 17.12", "Cu 1.90 3.49 17.29", "Cu -0.63 9.70 17.71", "Cu 0.63 -0.63 17.88", "Cu 0.63 5.53 18.14", "Cu 0.63 11.74 18.56", "Cu 1.90 1.39 18.67", "Cu -0.63 7.56 19.01", "Cu -0.63 13.77 19.31", "Cu 0.63 3.41 19.49", "Cu 0.63 9.59 19.87", "Cu 1.90 -0.74 20.09", "Cu 1.90 5.44 20.33", "Cu -0.63 11.62 20.72", "Cu 0.63 1.28 20.88", "Cu 0.63 7.46 21.19", "Cu 0.63 13.65 21.50", "Cu 1.90 3.31 21.67", "Cu -0.63 9.49 22.06", "Cu 0.63 -0.86 22.29", "Cu 0.63 5.34 22.51", "Cu 0.63 11.52 22.90", "Cu 1.90 1.16 23.07", "Cu -0.63 7.37 23.38", "Cu -0.63 13.54 23.71", "Cu 0.63 3.19 23.82", "Cu 0.63 9.40 24.24", "Cu 1.90 -0.98 24.50", "Cu 1.90 5.23 24.68", "Cu -0.63 11.44 25.09", "Cu 0.63 1.03 25.26", "Cu 0.63 7.25 25.55", "Cu 0.63 13.49 25.93", "Cu 1.90 3.04 25.96", "Cu -0.63 9.30 26.42", "Cu 0.63 -0.99 26.75", "Cu 0.63 4.97 26.83", "Cu 0.63 11.38 27.29", "Cu 1.90 1.09 27.49", "Cu -0.63 6.94 27.68", "Cu -0.63 13.51 28.16"]}, "run_times": ["search for the boundary's low forms, on the learned potential NEP89 (in LAMMPS) and the learned potential PET-MAD, 2 runs: 355 to 451 s each on 16 vCPUs (Intel Xeon).", "r²SCAN relaxation of the bulk, in our DFT code (1 atoms): 13 s on 16 vCPUs (AMD EPYC).", "r²SCAN relaxation of one form of the boundary, with single points of it and of the perfect crystal, in our DFT code, 4 runs (96 to 103 atoms): 542 to 1,648 s each on 16 vCPUs (AMD EPYC, Intel Xeon).", "r²SCAN single points of the bicrystal and the perfect crystal, in our DFT code, 2 runs (98 to 103 atoms): 2,804 to 3,047 s each on 32 vCPUs (AMD EPYC, Intel Xeon).", "search for the weakest cut, on the learned potential PET-MAD (103 atoms): 115 s on 16 vCPUs (AMD EPYC).", "r²SCAN relaxation and single point of the cleaved cell, in our DFT code, 2 runs (103 atoms): 1,466 to 1,769 s each on 32 vCPUs (AMD EPYC).", "PBEsol relaxation of the bulk, in our DFT code (1 atoms): 12 s on 16 vCPUs (AMD EPYC).", "PBEsol single points of the bicrystal and the perfect crystal, in our DFT code (103 atoms): 2,326 s on 16 vCPUs (AMD EPYC).", "PBEsol single point of the cleaved cell, in our DFT code (103 atoms): 898 s on 32 vCPUs (AMD EPYC).", "RPBE relaxation of the bulk, in our DFT code (1 atoms): 13 s on 16 vCPUs (AMD EPYC).", "RPBE single points of the bicrystal and the perfect crystal, in our DFT code (51 atoms): 2,749 s on 16 vCPUs (AMD EPYC).", "RPBE single point of the cleaved cell, in our DFT code (103 atoms): 1,334 s on 32 vCPUs (AMD EPYC).", "r²SCAN single points of the bicrystal and the perfect crystal, in our DFT code, in which at least one calculation stopped for want of memory: 1,279 s on 16 vCPUs (AMD EPYC).", "r²SCAN single points of the bicrystal and the perfect crystal, in our DFT code (96 atoms): 1,805 s on 16 vCPUs (AMD EPYC)."]}